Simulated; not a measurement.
{"formula": "Na3Pu3SnS8", "space_group": "R-3m", "property": "relaxed structure and formation energy", "method": {"name": "r²SCAN", "program": "dft", "known_error": "On compounds of Pa to Cm in our tests, with or without rVV10, it missed over 50 measured formation enthalpies by 0.07 to 0.08 eV per atom and 147 volumes by 2.2% on average."}, "notes": ["A learned potential took the relaxation's first steps, and DFT finished it. No distortion of lower symmetry was looked for, except any that an order of spins or orbitals brings, so the crystal may be unstable against one.", "The values with spin–orbit coupling rest on a further run, with no atom moved and the spins started along c. All the others leave it out. With Pa to Cm we haven't tested the coupling's effect on the formation energy against measurement, and it can differ much between functionals and between programs.", "The hull is built from a list of measured and predicted phases of these elements, in the same method. Most of those were relaxed by a learned potential and then loosely by DFT, which in a few left the potential's cell as it was.", "In our tests the cohesive energies of Th to Cm missed by up to 1 eV per atom.", "The density takes Pu's mass number as 244.", "The states at the Fermi level are averaged over about 0.1 eV.", "A label such as S1 counts that element's sites, in the structure's order.", "Our list of phases has no other structure of this formula, so none was compared.", "A partly filled 5f shell has several states in r²SCAN, and a calculation can end in one that is up to 0.1 eV per atom above the lowest, with another gap and another ranking of the magnetic orders.", "The moments on plutonium are the spins alone, without the orbital moment, which opposes the spin and is usually as large or larger. The real moments on plutonium, and their order, may be quite different, or they may vanish. With five 5f electrons plutonium's real moment is about 1 μB at most, and with six it is zero, so a larger spin here doesn't mean a larger real moment.", "Plutonium has no stable isotope, so this crystal is radioactive.", "r²SCAN puts the filled 5f levels of plutonium too high and the empty ones too low, which can close a gap, and then makes its magnetic order unreliable.", "r²SCAN can give a metal moments that are too large, or that the real one lacks, and can choose the wrong order."], "caution": "Some of these results are doubtful; see the notes after them.", "structure": {"cell": {"a": 8.056, "c": 19.872}, "sites": [["Na", "9d", 0.5, 0, 0.5], ["Pu", "9e", 0.5, 0, 0], ["Sn", "3a", 0, 0, 0], ["S", "6c", 0, 0, 0.2562], ["S", "18h", 0.1558, 0.8442, 0.0731]], "relaxed_in": "r²SCAN", "before_relaxation": {"source": "a calculated one from the Alexandria database", "space_group": "R-3m", "cell": {"a": 8.036, "c": 19.858}, "sites": [["Na", "9d", 0.5, 0, 0.5], ["Pu", "9e", 0.5, 0, 0], ["Sn", "3a", 0, 0, 0], ["S", "6c", 0, 0, 0.2585], ["S", "18h", 0.1644, 0.8356, 0.0727]]}}, "values": {"formation_energy_eV_per_atom": -1.637, "energy_above_hull_meV_per_atom": 21, "cohesive_energy_eV_per_atom": 4.29, "band_gap_eV": 0.0, "states_at_fermi_level_per_eV_per_atom": 0.28, "unenhanced_sommerfeld_coefficient_mJ_per_K2_per_mol_of_atoms": 0.67, "density_g_per_cm3": 5.25, "volume_Å3_per_atom": 24.82, "magnetic_order": "ferromagnetic", "kind_of_order_is_decided_in_this_method": false, "net_moment_μB_per_formula_unit": 14.94, "formation_energy_with_spin_orbit_eV_per_atom": -1.623, "band_gap_with_spin_orbit_eV": 0.0, "states_at_fermi_level_with_spin_orbit_per_eV_per_atom": 0.36, "dimensions_of_bonding": 3, "is_polar": false, "nearest_neighbours_Å": {"Sn–S": 2.61, "Pu–S": 2.79, "Na–S": 2.92}, "neighbours": {"Na": "6 S (4 at 2.92 and 2 at 2.93 Å) [NaS₆ octahedron, angles 80 to 100°]", "Pu": "6 S (2 at 2.79 and 4 at 2.81 Å) [PuS₆ octahedron, angles 80 to 100°]", "Sn": "6 S at 2.61 Å [SnS₆ octahedron]", "S1": "3 Pu at 2.79 Å and 3 Na at 2.93 Å", "S2": "1 Sn at 2.61 Å, 2 Pu at 2.81 Å and 2 Na at 2.92 Å"}, "lowest_mixture_of_other_formulas": [{"formula": "NaPu5S8", "space_group": "I-4", "share_of_atoms": 0.467, "formation_energy_eV_per_atom": -2.113, "structure_is_by_analogy": true}, {"formula": "Na2SnS3", "space_group": "C2/c", "share_of_atoms": 0.4, "formation_energy_eV_per_atom": -1.033, "structure_is_by_analogy": true}, {"formula": "NaPuS2", "space_group": "R-3m", "share_of_atoms": 0.133, "formation_energy_eV_per_atom": -1.938, "structure_is_by_analogy": true}], "energy_above_that_mixture_meV_per_atom": 21}, "notes_on_the_results": {"notes": ["Through its 6 S, Na shares edges with 4 Na, 4 Pu and 2 Sn, and corners with 6 Pu. Through its 6 S, Pu shares edges with 4 Na, 4 Pu and 2 Sn, and corners with 6 Na. Through its 6 S, Sn shares edges with 6 Na and 6 Pu.", "The formation energy is relative to bcc Na, distorted δ-Pu (not its usual form, antiferromagnetic in r²SCAN, unlike the real metal), grey Sn and orthorhombic S₈.", "The magnetic order is undecided, since the lowest states are too close to rank with confidence."]}, "run_times": {"relaxation_and_ground_state": ["The learned potential PET-OMat, first guess at the structure, which DFT may not use (15 atoms): 7 s on 4 vCPUs (Intel Xeon).", "r²SCAN single point (15 atoms, 3×3×3 k-mesh, spin-polarised): 37 s on 4 vCPUs (Intel Xeon).", "r²SCAN single point, 12 runs (spin-polarised): from 18 s (15 atoms, 5×5×5 k-mesh, light settings) to 9.0 min (60 atoms, 64 k-points, light settings) on 16 vCPUs (Intel Xeon), summing to 30 min.", "r²SCAN relaxation (15 atoms, 5×5×5 k-mesh, spin-polarised, 7 steps): 2.5 min on 16 vCPUs (Intel Xeon).", "r²SCAN single point with band energies, 2 runs (15 atoms, 6×6×6 k-mesh, spin-polarised): 49 s (bands at 24 k-points) and 73 s (bands at 65 k-points) on 16 vCPUs (Intel Xeon).", "r²SCAN single point with density of states (15 atoms, 4×4×4 k-mesh, 8×8×8 k-mesh for the density of states, spin-polarised): 38 s on 16 vCPUs (Intel Xeon).", "r²SCAN+SOC single point with density of states (15 atoms, 4×4×4 k-mesh, 8×8×8 k-mesh for the density of states): 5.1 min on 16 vCPUs (Intel Xeon).", "Together these used 11 vCPU-hours."]}}